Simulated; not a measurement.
{"formula": "BaSr3Ti4O12", "space_group": "P4/mmm", "property": "band gap", "method": {"name": "HSE06, without phonons or spin–orbit coupling, but for the values that name the coupling", "program": "dft", "known_error": "In our tests on 25 oxides of early transition metals to which it gave 2 to 4 eV, HSE06 missed the measured gap, mostly an edge of absorption, by 0.4 eV on average, and was usually too wide."}, "notes": ["Whether the gap is direct is left open, since the calculated cell is nearly 4 copies of a smaller one, whose bands it folds together."], "structure": {"cell": {"a": 3.929, "c": 15.716}, "sites": [["Ba", "1a", 0, 0, 0], ["Sr", "1b", 0, 0, 0.5], ["Sr", "2g", 0, 0, 0.2524], ["Ti", "2h", 0.5, 0.5, 0.1288], ["Ti", "2h", 0.5, 0.5, 0.3762], ["O", "1c", 0.5, 0.5, 0], ["O", "1d", 0.5, 0.5, 0.5], ["O", "2h", 0.5, 0.5, 0.2522], ["O", "4i", 0, 0.5, 0.1305], ["O", "4i", 0, 0.5, 0.3762]], "relaxed_in": "r²SCAN", "starting_structure": "a calculated one from the Materials Project"}, "values": {"band_gap_eV": 3.29, "gap_type": null, "least_direct_gap_eV": null, "band_gap_with_spin_orbit_eV": 3.28}, "measured": ["Measured on Ba0.25Sr0.75TiO3 (alloy, Pm-3m): band gap 3.4 eV (film, UV-vis spectrophotometry)."], "ground_state": {"method": "r²SCAN", "program": "dft", "energy_above_hull_meV_per_atom": 4, "band_gap_eV": 2.22, "magnetic_order": "none"}, "notes_on_the_results": {"notes": ["The gap with spin–orbit coupling is HSE06's, less the 0.01 eV that the coupling takes from the gap in r²SCAN on this structure."]}, "run_times": {"this_property": ["HSE06 single point with band energies (20 atoms, 36 k-points, bands at 3 k-points): 20 s on 16 vCPUs (AMD EPYC).", "r²SCAN+SOC single point with band energies (20 atoms, 32 k-points, with a search for the band edges over many further k-points): 15 s on 16 vCPUs (AMD EPYC).", "Together these used 9.3 vCPU-minutes.", "Of these, the runs added for a study of the band edges with spin–orbit coupling (methods run: r²SCAN+SOC) used 4.0 vCPU-minutes.", "A calculation may also rest on runs that weren't added for it."]}}